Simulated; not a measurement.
{"material": "amorphous SiO₂/largely crystalline HfO₂ with an oxide layer of 75% Pa and 25% Eu", "family": "dipole layers between amorphous silica and largely crystalline hafnia", "design": {"dopant": "Pa", "codopant": "Eu", "share": 25}, "added_cations_1e14_per_cm2": {"Eu": 1.81, "Pa": 5.44}, "method": "Learned potentials made this structure. NEP89 quenched the two films, and PET-MAD relaxed them, and then, with every mass set to 25 u, melted the middle of the stack at 5000 K, held it at 3200 K for 4.5 ps, cooled it to 1400 K in 9 ps and then to 100 K, and relaxed it. r²SCAN in VASP at 420 eV (PAW, Γ point, dipole correction) then relaxed it for up to 12 steps, towards 0.12 eV/Å. Atoms tagged 0 stayed where the potentials put them, and those tagged 2 moved as one body. A threshold shift is the vacuum step of a blank, which is the same stack with a layer of HfO₂, less this stack's. The learned potential is poor for open 4f shells, so it melted Y in place of Eu, and only the DFT relaxation tells the two apart. There Eu is trivalent, with its 4f electrons held in the core, so their levels are left out of the gap. Our DFT code has no PAW file of Eu, Gd or Yb with 4f in the core, so VASP calculated these cells. The undoped ones are our DFT code's.", "check_against_measurements": "This method missed its check: for six elements, differences between mean shifts were 0.32 V off, where 0.25 was allowed and predicting no change gives 0.44. That supports a large change's direction, and not its size. The other quantities are unchecked. No measured shift was compared for Eu. No measured shift was compared for Pa.", "limits": "There is no silicon channel, gate metal or fixed charge, and the layer was put at the interface by hand. The potentials have no explicit long-range electrostatics. PET-MAD's energies favour large dipoles more than r²SCAN's do, so it probably exaggerates differences between layers. The slab's free faces can set its gap. The melt's height is fixed by an assumed volume for each oxide, which the added thickness mostly repeats.", "note": "This is one small glass. Its step scatters from glass to glass by 0.6 to 1.2 V, depending on the layer, so only the mean of many is a prediction. A state's shares are of its weight inside VASP's PAW spheres, and another division would give other shares.", "zero_of_the_shifts": "The blank only adds HfO₂ to HfO₂, which should shift nothing, yet its vacuum step lies 0.26 ± 0.05 V from that of the stack with no layer, for an unknown cause. So the zero of these shifts is unsure by about that much, and those from the blank were mostly more negative than the measured ones.", "threshold_shift_of_all_cells_V": {"mean": -0.34, "standard_error": 0.055, "cells": 128, "mean_from_the_stack_with_no_layer": -0.075}, "r2SCAN": {"vacuum_step_hafnia_less_silica_eV": -1.009, "slab_gap_eV": 2.452, "highest_filled_state_shares": {"O": 0.95, "Si": 0.0, "Hf": 0.05, "Pa": 0.0, "Eu": 0.0}, "lowest_empty_state_shares": {"O": 0.02, "Si": 0.0, "Hf": 0.0, "Pa": 0.97, "Eu": 0.0}, "threshold_shift_V": -0.635, "largest_force_left_eV_per_angstrom": 0.114, "dopants": {"Eu": {"effective_coordination_number": 5.82, "oxygen_bond_angstrom": 2.353, "share_of_its_oxygens_on_Si": 0.08, "share_of_its_oxygens_on_Hf": 0.85}, "Pa": {"effective_coordination_number": 5.12, "oxygen_bond_angstrom": 2.178, "share_of_its_oxygens_on_Si": 0.34, "share_of_its_oxygens_on_Hf": 0.72}}, "Si_O_Si_bridges": 41, "oxygens_on_one_Si": 14, "O_O_bonds": 0}, "structure_from_the_learned_potentials": {"cell_angstrom": [10.5, 10.5, 30.0], "elements": "O O O O O O Si Si Si O O O Si O Si Si Si Si O O O O O Si O O O Si O O Si O O O Si O O O Si O O Si O O O O O Si Si O Si O O O O O Si O O Si O Si O Si Si Si O O Si O O O O Hf Hf O Hf Hf O O Hf O O O Hf O O O O O O O Hf O Hf O O O O O Hf Hf O O O Hf Hf Hf O Hf O Hf O O O Hf O Hf O O O O O Hf O O O O O Hf O O Hf O Hf O O O Hf O O Hf Hf O O Pa O Pa Eu Pa O O O O O Pa O O Pa Pa O O O O O Eu O O O O", "tags": "11001100000011010001100001110101101101101100000100001011100001010101011112222112122221212122212121222122211211112112121221211112221211111111221211111111111111111111111111", "positions_angstrom": [[0.605, 10.005, 18.267], [3.39, 5.061, 10.668], [2.245, 6.961, 6.16], [9.739, 0.756, 5.373], [9.903, 1.64, 14.208], [5.832, 10.215, 10.81], [4.377, 3.445, 6.941], [8.325, 4.834, 6.721], [2.793, 5.748, 7.088], [3.972, 4.904, 6.309], [1.731, 2.239, 9.011], [9.006, 8.667, 5.701], [3.437, 0.133, 13.526], [3.788, 7.209, 13.566], [6.05, 4.673, 8.949], [6.124, 0.511, 12.203], [5.438, 9.182, 6.777], [8.047, 7.608, 6.498], [8.058, 1.578, 7.144], [1.228, 1.201, 11.211], [3.601, 7.592, 10.866], [2.16, 9.079, 7.91], [0.265, 2.458, 6.95], [9.608, 6.411, 8.732], [4.755, 3.789, 8.501], [7.05, 3.601, 9.753], [3.322, 2.648, 11.309], [10.286, 0.482, 10.835], [3.973, 8.956, 6.102], [8.498, 3.825, 11.757], [6.451, 1.424, 7.021], [6.966, 1.8, 11.739], [1.351, 7.501, 12.5], [10.213, 9.863, 7.58], [9.64, 5.022, 11.693], [0.502, 4.261, 12.056], [1.187, 9.284, 5.502], [5.574, 6.032, 9.668], [3.842, 4.096, 11.888], [9.506, 5.06, 7.834], [9.557, 5.89, 10.285], [7.482, 9.796, 16.964], [5.422, 9.258, 8.42], [1.712, 4.614, 7.56], [3.032, 2.526, 6.827], [6.487, 8.022, 6.371], [5.645, 2.652, 6.309], [3.957, 6.348, 9.899], [9.346, 2.083, 6.283], [3.34, 6.514, 8.4], [2.411, 8.58, 6.374], [6.914, 4.845, 7.568], [6.914, 10.121, 13.326], [8.411, 7.38, 8.107], [0.321, 9.717, 9.918], [9.172, 1.646, 10.286], [2.526, 1.663, 10.3], [0.404, 7.352, 8.503], [8.251, 6.157, 5.784], [1.647, 2.975, 7.582], [6.047, 0.08, 6.218], [2.908, 7.894, 12.34], [5.942, 1.275, 8.554], [7.927, 2.655, 10.766], [10.173, 9.781, 5.959], [5.154, 0.079, 9.384], [8.738, 3.546, 5.8], [3.623, 0.582, 9.716], [0.667, 8.96, 8.524], [0.34, 9.533, 14.836], [2.29, 1.134, 14.022], [4.73, 0.92, 12.929], [1.453, 6.174, 15.036], [2.047, 4.488, 23.095], [9.044, 4.482, 23.101], [0.295, 0.347, 22.803], [0.301, 7.072, 24.196], [7.244, 9.093, 20.316], [5.501, 4.531, 20.972], [7.298, 5.597, 22.816], [8.221, 6.396, 17.531], [7.298, 0.348, 22.81], [5.55, 5.928, 24.627], [0.28, 3.068, 22.612], [3.797, 1.819, 24.196], [4.954, 1.525, 19.78], [2.045, 0.679, 24.613], [9.75, 6.772, 16.196], [5.544, 3.116, 24.58], [4.251, 7.084, 19.668], [2.056, 8.372, 24.559], [3.814, 8.321, 22.608], [0.292, 1.82, 24.195], [0.729, 4.209, 17.856], [3.805, 7.074, 24.195], [7.47, 2.859, 14.462], [9.051, 8.369, 24.573], [10.255, 4.018, 14.989], [2.051, 5.932, 24.619], [2.039, 3.118, 24.562], [5.551, 9.733, 23.091], [0.301, 10.439, 20.156], [9.047, 0.674, 24.621], [3.8, 0.348, 22.801], [5.555, 8.37, 24.571], [7.237, 5.406, 20.481], [5.078, 0.683, 17.995], [5.55, 4.483, 23.104], [8.565, 0.179, 16.149], [3.586, 7.578, 17.778], [9.78, 6.14, 18.642], [5.975, 3.955, 17.116], [5.542, 0.673, 24.619], [7.685, 4.89, 16.189], [2.299, 2.736, 19.518], [7.294, 1.82, 24.203], [7.065, 4.882, 18.586], [9.046, 9.733, 23.094], [7.56, 8.18, 16.865], [9.054, 5.926, 24.625], [3.805, 3.069, 22.615], [8.93, 4.597, 20.971], [3.802, 5.596, 22.811], [9.063, 10.307, 14.009], [1.973, 8.191, 16.667], [2.155, 5.033, 20.97], [1.768, 7.161, 18.954], [9.038, 3.117, 24.579], [7.293, 3.066, 22.618], [2.049, 9.737, 23.088], [9.081, 9.692, 20.895], [0.297, 5.594, 22.81], [4.056, 3.129, 20.308], [3.435, 1.414, 17.122], [0.857, 6.175, 17.302], [10.295, 1.742, 19.982], [4.358, 3.804, 18.337], [6.434, 6.709, 13.89], [3.398, 5.545, 14.992], [6.492, 2.124, 17.209], [0.295, 8.319, 22.61], [7.303, 7.073, 24.202], [2.464, 3.241, 17.441], [7.304, 8.318, 22.613], [2.522, 3.676, 15.474], [1.097, 3.042, 13.859], [8.604, 8.336, 14.19], [10.411, 7.336, 14.16], [9.065, 2.522, 16.04], [5.66, 8.456, 14.694], [3.859, 9.751, 14.849], [7.382, 7.231, 19.656], [3.947, 9.496, 18.041], [5.4, 4.228, 12.326], [2.991, 4.474, 13.215], [6.973, 4.629, 13.848], [0.881, 1.753, 16.585], [5.576, 9.552, 21.028], [2.628, 7.22, 20.849], [1.711, 10.329, 16.506], [3.028, 9.519, 12.427], [4.742, 7.173, 16.116], [6.017, 10.063, 16.262], [9.622, 10.305, 12.122], [5.176, 4.489, 15.313], [0.337, 3.778, 20.081], [7.147, 10.155, 18.541], [1.963, 9.411, 20.938], [9.078, 5.899, 12.946], [2.91, 5.606, 17.093]]}, "structure_after_r2SCAN": {"cell_angstrom": [10.5, 10.5, 30.0], "elements": "O O O O O O Si Si Si O O O Si O Si Si Si Si O O O O O Si O O O Si O O Si O O O Si O O O Si O O Si O O O O O Si Si O Si O O O O O Si O O Si O Si O Si Si Si O O Si O O O O Hf Hf O Hf Hf O O Hf O O O Hf O O O O O O O Hf O Hf O O O O O Hf Hf O O O Hf Hf Hf O Hf O Hf O O O Hf O Hf O O O O O Hf O O O O O Hf O O Hf O Hf O O O Hf O O Hf Hf O O Pa O Pa Eu Pa O O O O O Pa O O Pa Pa O O O O O Eu O O O O", "tags": "11001100000011010001100001110101101101101100000100001011100001010101011112222112122221212122212121222122211211112112121221211112221211111111221211111111111111111111111111", "positions_angstrom": [[0.602, 10.154, 18.005], [3.4, 5.106, 10.606], [2.245, 6.961, 6.16], [9.739, 0.756, 5.373], [10.01, 1.703, 14.098], [5.852, 10.234, 10.797], [4.377, 3.445, 6.941], [8.325, 4.834, 6.721], [2.793, 5.748, 7.088], [3.972, 4.904, 6.309], [1.731, 2.239, 9.011], [9.006, 8.667, 5.701], [3.538, 0.173, 13.45], [3.871, 7.281, 13.448], [6.05, 4.673, 8.949], [6.164, 0.58, 12.151], [5.438, 9.182, 6.777], [8.047, 7.608, 6.498], [8.058, 1.578, 7.144], [1.253, 1.214, 11.215], [3.695, 7.669, 10.782], [2.16, 9.079, 7.91], [0.265, 2.458, 6.95], [9.608, 6.411, 8.732], [4.755, 3.789, 8.501], [7.071, 3.608, 9.717], [3.315, 2.684, 11.282], [10.309, 0.532, 10.776], [3.973, 8.956, 6.102], [8.53, 3.87, 11.7], [6.451, 1.424, 7.021], [7.052, 1.825, 11.681], [1.43, 7.586, 12.368], [10.213, 9.863, 7.58], [9.706, 5.032, 11.639], [0.562, 4.244, 11.934], [1.187, 9.284, 5.502], [5.61, 6.049, 9.651], [3.866, 4.135, 11.805], [9.506, 5.06, 7.834], [9.563, 5.919, 10.272], [7.487, 9.931, 16.794], [5.422, 9.258, 8.42], [1.712, 4.614, 7.56], [3.032, 2.526, 6.827], [6.487, 8.022, 6.371], [5.645, 2.652, 6.309], [4.002, 6.388, 9.861], [9.346, 2.083, 6.283], [3.34, 6.514, 8.4], [2.411, 8.58, 6.374], [6.914, 4.845, 7.568], [6.926, 10.19, 13.284], [8.411, 7.38, 8.107], [0.349, 9.744, 9.906], [9.246, 1.724, 10.194], [2.542, 1.668, 10.284], [0.404, 7.352, 8.503], [8.251, 6.157, 5.784], [1.647, 2.975, 7.582], [6.047, 0.08, 6.218], [2.992, 7.981, 12.236], [5.942, 1.275, 8.554], [7.986, 2.688, 10.698], [10.173, 9.781, 5.959], [5.157, 0.078, 9.373], [8.738, 3.546, 5.8], [3.632, 0.591, 9.704], [0.667, 8.96, 8.524], [0.366, 9.597, 14.642], [2.368, 1.113, 14.024], [4.779, 1.041, 12.86], [1.476, 6.27, 14.878], [1.945, 4.771, 22.782], [8.942, 4.765, 22.788], [0.193, 0.629, 22.491], [0.198, 7.354, 23.884], [7.188, 9.252, 20.133], [5.398, 4.766, 20.687], [7.196, 5.88, 22.504], [8.227, 6.515, 17.298], [7.196, 0.631, 22.498], [5.447, 6.211, 24.315], [0.177, 3.351, 22.3], [3.694, 2.101, 23.884], [4.9, 1.687, 19.563], [1.943, 0.961, 24.301], [9.757, 6.93, 16.005], [5.442, 3.399, 24.268], [4.174, 7.295, 19.476], [1.953, 8.654, 24.247], [3.712, 8.603, 22.295], [0.189, 2.103, 23.883], [0.715, 4.322, 17.502], [3.703, 7.356, 23.883], [7.517, 2.902, 14.376], [8.949, 8.652, 24.261], [10.334, 4.101, 14.778], [1.949, 6.214, 24.307], [1.936, 3.401, 24.25], [5.448, 10.016, 22.779], [0.202, 10.717, 19.834], [8.945, 0.956, 24.308], [3.698, 0.631, 22.489], [5.453, 8.653, 24.258], [7.125, 5.637, 20.214], [5.087, 0.793, 17.816], [5.448, 4.765, 22.791], [8.613, 0.292, 16.022], [3.602, 7.699, 17.556], [9.769, 6.158, 18.402], [5.985, 4.043, 16.92], [5.44, 0.956, 24.306], [7.752, 4.951, 16.005], [2.256, 2.942, 19.319], [7.192, 2.102, 23.89], [6.989, 5.087, 18.335], [8.944, 10.015, 22.781], [7.538, 8.306, 16.591], [8.951, 6.209, 24.312], [3.702, 3.352, 22.302], [8.806, 4.854, 20.706], [3.7, 5.878, 22.499], [9.077, 10.43, 13.926], [2.01, 8.306, 16.42], [2.015, 5.329, 20.696], [1.738, 7.334, 18.688], [8.936, 3.399, 24.266], [7.19, 3.349, 22.305], [1.946, 10.02, 22.775], [9.013, 9.96, 20.609], [0.194, 5.877, 22.498], [4.034, 3.304, 20.051], [3.455, 1.498, 16.919], [0.885, 6.294, 17.05], [10.143, 1.989, 19.467], [4.341, 3.911, 18.07], [6.521, 6.72, 13.786], [3.437, 5.652, 14.839], [6.496, 2.223, 17.092], [0.192, 8.602, 22.298], [7.2, 7.356, 23.89], [2.439, 3.275, 17.242], [7.202, 8.6, 22.3], [2.578, 3.783, 15.314], [1.191, 3.073, 13.744], [8.629, 8.448, 14.015], [10.451, 7.452, 13.985], [9.172, 2.679, 16.024], [5.837, 8.486, 14.596], [3.994, 9.737, 14.705], [7.382, 7.428, 19.37], [3.946, 9.62, 17.777], [5.431, 4.248, 12.208], [3.011, 4.549, 13.111], [7.033, 4.657, 13.7], [0.964, 1.884, 16.378], [5.503, 9.8, 20.727], [2.497, 7.479, 20.596], [1.786, 10.424, 16.269], [3.114, 9.609, 12.307], [4.855, 7.245, 15.996], [6.048, 10.208, 16.073], [9.557, 10.4, 12.029], [5.222, 4.588, 15.125], [0.208, 4.078, 19.766], [7.145, 10.27, 18.351], [1.847, 9.674, 20.64], [9.178, 5.944, 12.88], [2.928, 5.768, 16.897]]}, "run_times": ["melt and quench of 2 cells with the learned potential PET-MAD, 64 runs (170 atoms): 2,748 to 5,863 s each on 4 vCPUs (AMD EPYC, Intel Xeon).", "r²SCAN relaxation in VASP, 128 runs (170 atoms): 1,240 to 6,112 s each on 16 vCPUs (AMD EPYC, Intel Xeon).", "HSE06 single point in VASP, 4 runs (170 atoms): 1,778 to 3,280 s each on 16 vCPUs (AMD EPYC)."]}